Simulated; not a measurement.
{"formula": "Pd3PtAg4", "space_group": "Immm", "property": "plasma frequency and Fermi velocity", "method": {"name": "r²SCAN", "program": "The DFT code and BoltzTraP2 26.3.1", "known_error": "In our tests on 28 metals, its plasma frequencies missed the measured ones by 13% in the median and were mostly too high, most of all in the magnets Fe and FeSn, at 1.7 and 2.6 times the measured."}, "notes": ["BoltzTraP2 interpolated the bands from 792 irreducible k-points. The sums over the Fermi surface are at 300 K, without spin–orbit coupling. The plasma frequency is Drude's, unscreened. All electrons are taken to have one mean free path λ, which isn't calculated. Correlations that make electrons heavier are left out."], "structure": {"cell": {"a": 2.873, "b": 4.724, "c": 18.998}, "sites": [["Pd", "2a", 0, 0, 0], ["Pd", "4i", 0, 0, 0.2499], ["Pt", "2c", 0.5, 0.5, 0], ["Ag", "4j", 0.5, 0, 0.1255], ["Ag", "4j", 0.5, 0, 0.3742]], "relaxed_in": "r²SCAN", "starting_structure": "a calculated one from the Alexandria database"}, "values": {"plasma_frequency_eV": 6.19, "rms_fermi_velocity_1e5_m_per_s": 7.18, "resistivity_times_mean_free_path_1e-16_ohm_m2": 9.92, "lowest_plasma_frequency_eV": 5.45, "highest_plasma_frequency_eV": 6.87, "resistivity_times_mean_free_path_along_best_axis_1e-16_ohm_m2": 7.6, "resistivity_times_mean_free_path_along_worst_axis_1e-16_ohm_m2": 15.0}, "ground_state": {"method": "r²SCAN", "program": "dft", "energy_above_hull_meV_per_atom": 48, "magnetic_order": "none"}, "notes_on_the_results": {"notes": ["The plasma frequency is 6.87 eV along a, 6.18 along b and 5.45 along c, with a root mean square of 6.19. On their own k-mesh, these sums have 0.46 states per eV and atom at the Fermi level.", "The resistivity times λ is 7.60 × 10⁻¹⁶ Ω m² along a, 9.60 along b and 15.0 along c, with a harmonic mean of 9.92."]}, "run_times": {"this_property": ["r²SCAN single point with band energies (8 atoms, 392 k-points, bands at 120 k-points): 26 s on 4 vCPUs (AMD EPYC).", "r²SCAN single point with band energies, 4 runs (8 atoms, 392 k-points): from 13 s (bands at 320 k-points) to 31 s (bands at 792 k-points) on 16 vCPUs (AMD EPYC), summing to 73 s.", "BoltzTraP2, band interpolation and Boltzmann transport, 3 runs (8 atoms): from 19 s (11 bands, 120 irreducible k-points) to 26 s (12 bands, 278 irreducible k-points) on 4 vCPUs (Intel Xeon), summing to 67 s.", "Together these used 26 vCPU-minutes."]}}